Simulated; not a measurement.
{"formula": "La2CdIn5", "space_group": "I4/mmm", "property": "Bader charges", "method": {"name": "r²SCAN, with Bader's analysis of the density", "program": "our DFT code", "known_error": "In our tests on over 100 crystals, our DFT code's and VASP's mean charges of an element differed by 0.01 e in the median, and by about 0.3 e at most, in perchlorates, where our DFT code's match a calculation with all the electrons."}, "notes": ["A Bader charge is not an oxidation state: in a salt it's usually smaller, and in an alloy it also counts how the atoms share the space.", "Our own script averages the atoms' charges, and gives any maximum of the density on a bond between two like atoms of a non-metal or metalloid to those atoms.", "Electrons between the atoms, as in an electride, count as an atom's unless the density has a maximum there."], "values": {"mean_charges_e": {"La": 1.23, "Cd": -0.34, "In": -0.42}, "mean_basin_volumes_Å3": {"La": 23.8, "Cd": 26.0, "In": 28.2}}, "structure": {"cell": {"a": 6.741, "c": 9.454}, "sites": [["La", "4c", 0, 0.5, 0], ["Cd", "2a", 0, 0, 0], ["In", "2b", 0, 0, 0.5], ["In", "8f", 0.25, 0.25, 0.25]], "relaxed_in": "r²SCAN", "starting_structure": "a calculated one from the Alexandria database"}, "ground_state": {"method": "r²SCAN", "program": "our DFT code", "energy_above_hull_meV_per_atom": 23, "magnetic_order": "none"}, "run_times": {"this_property": ["Our DFT code, r²SCAN single point with Bader charges (8 atoms, 432 k-points): 33 s on 4 vCPUs (Intel Xeon)."]}}